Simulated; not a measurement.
{"formula": "HfRu", "space_group": "Pm-3m", "property": "surface energy and work function", "of": {"face": "(1 1 1)", "terminations": ["Ru, with Hf at 0.93 Å beneath it as cut", "Hf, with Ru at 0.93 Å beneath it as cut"]}, "method": {"name": "r²SCAN on a slab", "program": "dft", "known_error": "In our r²SCAN tests, work functions were 0.2 eV too low on average and up to 0.7 (37 faces of 16 crystals), and five elements' mean surface energies within 21% of measurement; compounds' are untested."}, "notes": ["The surface stress is rough: in our test on one face of a metal, it went from 0.8 to 1.9 N/m with the mesh and the thickness.", "The cut breaks 33.2 Hf–Ru (2.80 Å), 16.6 Hf–Hf (3.23 Å) and 16.6 Ru–Ru (3.23 Å) bonds per nm², for the two new faces together.", "The slab's two sides differ, so its energy and stress are their means, and any pair of numbers is in the order of the terminations.", "The slab is bare and stoichiometric. A learned potential (PET-OMat) chose its cut and starting positions, from which r²SCAN relaxed it, with its middle held. A reconstruction may have been missed, and no other thickness was tried.", "The values leave out spin–orbit coupling."], "values": {"mean_surface_energy_J_per_m2": 2.89, "work_function_eV": [4.12, 3.16], "mean_tensile_surface_stress_averaged_over_directions_N_per_m": 2.6, "outer_atoms_move_out_from_slab_middle_A": [{"Ru": -0.28}, {"Hf": -0.13}]}, "structure": {"cell": {"a": 3.231}, "sites": [["Hf", "1a", 0, 0, 0], ["Ru", "1b", 0.5, 0.5, 0.5]], "relaxed_in": "r²SCAN", "starting_structure": "a measured one from the Crystallography Open Database", "slab": {"atoms": 16, "thickness_A": 14.9, "surface_cell": {"a": 4.57, "b": 4.57, "gamma": 60.0}}}, "ground_state": {"method": "r²SCAN", "program": "dft", "energy_above_hull_meV_per_atom": 0, "magnetic_order": "none"}, "notes_on_the_results": {"notes": ["Another cut of this face gives 2.87 J/m²."]}, "run_times": {"this_property": ["The learned potential PET-OMat, first guess at the structure, which DFT may not use (2 atoms): 10 s on 4 vCPUs (AMD EPYC).", "The learned potential PET-OMat, screening and relaxations of candidate slabs, 3 runs (at most 112 atoms): from 13 s (1 face) to 46 s (7 faces) on 16 vCPUs, summing to 81 s.", "r²SCAN relaxation in a fixed cell (14 atoms, 96 k-points, cell with vacuum, 4 steps): 66 s on 4 vCPUs (Intel Xeon 6975P-C).", "r²SCAN relaxation in a fixed cell, 3 runs (cell with vacuum): from 22 s (20 atoms, 64 k-points, 4 steps) to 50 s (32 atoms, 40 k-points, 5 steps) on 16 vCPUs (AMD EPYC), summing to 96 s.", "r²SCAN single point, 6 runs: from 16 s (4 atoms, 3,024 k-points) to 81 s (14 atoms, 204 k-points, cell with vacuum) on 4 vCPUs, summing to 4.4 min.", "r²SCAN single point, 2 runs (cell with vacuum): 27 s (20 atoms, 144 k-points) and 61 s (32 atoms, 84 k-points) on 16 vCPUs (AMD EPYC).", "Together these used 93 vCPU-minutes.", "These runs were for 4 cuts of its faces together."]}}